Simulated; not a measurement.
{"formula": "Hf3PdPt2Zn2Al", "space_group": "Amm2", "property": "plasma frequency and Fermi velocity", "method": {"name": "r²SCAN", "program": "The DFT code and BoltzTraP2 26.3.1", "known_error": "In our tests on 28 metals, its plasma frequencies missed the measured ones by 13% in the median and were mostly too high, most of all in the magnets Fe and FeSn, at 1.7 and 2.6 times the measured."}, "notes": ["BoltzTraP2 interpolated the bands from 228 irreducible k-points. The sums over the Fermi surface are at 300 K, without spin–orbit coupling. The plasma frequency is Drude's, unscreened. All electrons are taken to have one mean free path λ, which isn't calculated. Correlations that make electrons heavier are left out."], "values": {"plasma_frequency_eV": 3.86, "rms_fermi_velocity_1e5_m_per_s": 4.82, "resistivity_times_mean_free_path_1e-16_ohm_m2": 16.8, "lowest_plasma_frequency_eV": 2.05, "highest_plasma_frequency_eV": 5.79, "resistivity_times_mean_free_path_along_best_axis_1e-16_ohm_m2": 7.97, "resistivity_times_mean_free_path_along_worst_axis_1e-16_ohm_m2": 50.1}, "structure": {"cell": {"a": 3.451, "b": 12.508, "c": 7.123}, "sites": [["Hf", "2a", 0, 0, 0], ["Hf", "4d", 0, 0.2045, 0.407], ["Pd", "2a", 0, 0, 0.6007], ["Pt", "4e", 0.5, 0.1632, 0.1098], ["Zn", "4e", 0.5, 0.1341, 0.7358], ["Al", "2b", 0.5, 0, 0.3475]], "relaxed_in": "r²SCAN", "starting_structure": "a calculated one from the Open Quantum Materials Database"}, "ground_state": {"method": "r²SCAN", "program": "dft", "energy_above_hull_meV_per_atom": 0, "magnetic_order": "none"}, "notes_on_the_results": {"notes": ["The plasma frequency is 5.79 eV along a, 2.64 along b and 2.05 along c, with a root mean square of 3.86. On their own k-mesh, these sums have 0.42 states per eV and atom at the Fermi level.", "The resistivity times λ is 7.97 × 10⁻¹⁶ Ω m² along a, 30.0 along b and 50.1 along c, with a harmonic mean of 16.8."]}, "run_times": {"this_property": ["r²SCAN single point with band energies (9 atoms, 288 k-points, bands at 92 k-points): 38 s on 4 vCPUs (AMD EPYC).", "r²SCAN single point with band energies, 2 runs (9 atoms, 288 k-points): 19 s (bands at 228 k-points) and 26 s (bands at 320 k-points) on 16 vCPUs (AMD EPYC).", "BoltzTraP2, band interpolation and Boltzmann transport, 2 runs (9 atoms, 6 bands): 4 s (92 irreducible k-points) and 6 s (228 irreducible k-points) on 4 vCPUs (AMD EPYC).", "Together these used 15 vCPU-minutes."]}}